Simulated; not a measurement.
{"formula": "Rb2TiO3", "space_group": "Cmce", "property": "relaxed structure and formation energy", "method": {"name": "r²SCAN", "program": "dft", "known_error": "On oxides and halides in our tests, it missed measured formation enthalpies by 0.07 eV per atom and volumes by 1% on average. Its competing phases and elements may have used any of our builds. Put on one zero, their energies agreed within 0.13 meV per atom in nine of ten, but about one magnetic run in fifty ended in another state."}, "notes": ["A learned potential took the relaxation's first steps, and DFT finished it. No distortion of lower symmetry was looked for, except any that an order of spins or orbitals brings, so the crystal may be unstable against one.", "The hull is built from a list of measured and predicted phases of these elements, in the same method. Most of those were relaxed by a learned potential and then loosely by DFT, which in a few left the potential's cell as it was.", "In our tests the cohesive energies of 22 transition metals missed by 0.4 eV per atom on average, and a compound carries its elements' errors in proportion.", "A label such as Rb1 counts that element's sites, in the structure's order.", "The formation energy is relative to bcc Rb, ω-Ti (lower in r²SCAN than its usual form) and O₂ molecules.", "A real form can lie above another if it is made at high pressure or temperature. DFT can also misrank two forms, as r²SCAN puts rutile above anatase, and hcp Co above bcc.", "In a wide-gap oxide of Ti, V, Nb, Ta, Mo or W, the gap in r²SCAN is typically 0 to 15% below the measured edge of absorption, by our tests."], "values": {"formation_energy_eV_per_atom": -2.616, "energy_above_hull_meV_per_atom": 6, "cohesive_energy_eV_per_atom": 5.07, "band_gap_eV": 4.46, "gap_is_direct": false, "least_direct_gap_eV": 4.48, "density_g_per_cm3": 3.71, "volume_Å3_per_atom": 19.93, "magnetic_order": "none", "dimensions_of_bonding": 3, "is_polar": false, "nearest_neighbours_Å": {"Ti–O": 1.77, "Rb–O": 2.85}, "neighbours": {"Rb1": "7 O at 2.88 to 3.38 Å [2 more O at 3.97 Å]", "Rb2": "7 O at 2.85 to 3.04 Å", "Ti": "4 O (2 at 1.77 and 2 at 1.88 Å) [TiO₄ tetrahedron]", "O1": "2 Ti at 1.88 Å (157° apart) and 4 Rb (2 at 3.00 and 2 at 3.38 Å)", "O2": "1 Ti at 1.77 Å and 5 Rb (1 at 2.85, 1 at 2.91 and 3 at 3.05 Å)", "O3": "1 Ti at 1.77 Å and 5 Rb at 2.88 to 3.04 Å"}, "shortest_distances_of_other_pairs_Å": {"Rb–Ti": 3.42, "Ti–Ti": 3.69, "Rb–Rb": 3.69}, "lowest_mixture_of_other_formulas": [{"formula": "Rb6Ti2O7", "space_group": "P2_1/c", "share_of_atoms": 0.625, "formation_energy_eV_per_atom": -2.392, "structure_is_from": "the Materials Project"}, {"formula": "Rb2Ti2O5", "space_group": "C2/m", "share_of_atoms": 0.375, "formation_energy_eV_per_atom": -2.904, "structure_is_by_analogy": true}], "energy_above_that_mixture_meV_per_atom": -32}, "structure": {"cell": {"a": 6.008, "b": 11.936, "c": 13.338}, "sites": [["Rb", "8f", 0, 0.0578, 0.1368], ["Rb", "8f", 0, 0.131, 0.5738], ["Ti", "8f", 0, 0.2456, 0.33], ["O", "8e", 0.25, 0.2775, 0.25], ["O", "8f", 0, 0.1018, 0.362], ["O", "8f", 0, 0.1684, 0.9378]], "relaxed_in": "r²SCAN", "before_relaxation": {"source": "a calculated one from the Materials Project", "space_group": "Cmce", "cell": {"a": 6.011, "b": 11.954, "c": 13.347}, "sites": [["Rb", "8f", 0, 0.0576, 0.1366], ["Rb", "8f", 0, 0.1312, 0.5742], ["Ti", "8f", 0, 0.2447, 0.3303], ["O", "8e", 0.25, 0.2763, 0.25], ["O", "8f", 0, 0.1006, 0.3626], ["O", "8f", 0, 0.1683, 0.9381]]}}, "notes_on_the_results": {"notes": ["Through its 4 O, Ti shares corners with 2 Ti (Ti–O–Ti 157°). That count leaves out Rb.", "The crystal lies 6 meV per atom above another structure of this formula, one built by analogy with a form of K₂TiO₃, in space group Cmcm. That structure has a formation energy of −2.622 eV per atom and 17.4 Å³ per atom, and is listed with 12 atoms in its primitive cell. On its own mesh of k-points, that structure's gap is 4.0 eV in r²SCAN.", "The relaxed crystal is itself among the listed phases, one from the Materials Project, and the Materials Project or the COD lists a sample in its space group.", "No moments survive from a start with parallel spins.", "The band gap is indirect, from a point near k = (0.27, 1, 0) to Γ. The least direct gap lies at Γ. Here k is in the reciprocal axes of the conventional cell."]}, "run_times": {"relaxation_and_ground_state": ["r²SCAN single point (24 atoms, 24 k-points, spin-polarised): 24 s on 4 vCPUs (AMD EPYC).", "r²SCAN single point (24 atoms, 108 k-points): 14 s on 16 vCPUs (AMD EPYC).", "r²SCAN relaxation (24 atoms, 24 k-points, 5 steps): 8 s on 16 vCPUs (AMD EPYC).", "r²SCAN single point with band energies (24 atoms, 24 k-points, bands at 67 k-points): 20 s on 16 vCPUs (AMD EPYC).", "r²SCAN single point with band energies (24 atoms, 24 k-points, bands at 13 k-points): 17 s on 4 vCPUs (AMD EPYC).", "Together these used 14 vCPU-minutes."]}}